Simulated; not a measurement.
{"formula": "RbCuHfTe3", "space_group": "P2_1/m", "property": "orbital make-up of the electronic states", "method": {"name": "r²SCAN+rVV10, with Löwdin's projections of the states", "program": "our DFT code", "known_error": "In our tests on 61 crystals, our DFT code and VASP agreed within 0.05 eV on a centre and 1 point on a share nine times in ten, but another choice of orbitals often changes a share by 10 to 60% of itself, and typically moves a centre by 0.1 eV, or by 0.3 for an early metal's d and 0.7 for a metal's p."}, "notes": ["Our DFT code projects the states on free atoms' orbitals, made orthogonal by Löwdin's method, and our own script averages over energy, so counts and shares are approximate.", "A shell's centre is the mean energy of the middle 80% of its filled states, over all its element's atoms, and its marks are the means around their 10% and 90% points. Its count includes its share of the bonds, so a formally empty shell has one too.", "Energies are from the valence-band top, and states are counted down to −12 eV, or −17 for Rb 4p, Hf 5d, Te 5s and Te 5p. A shell may have gaps between its marks, so its centre is a mean and needn't be a level. Weight in a distant band can pull a mark far out, and the centre too.", "The shares of the highest filled and the lowest empty state are means over any states that are degenerate with them. Those within 0.3 eV can differ, since a flatter band nearby can outweigh that state.", "The rest of the states lies in shells that aren't named, such as most elements' outer s, or in no orbital, as between the atoms. Most metals' empty p shells aren't projected on, so their neighbours' counts and shares take in part of that weight.", "These states are calculated without spin–orbit coupling, which would split Hf 5d, Rb 4p and Te 5p, and could mix or swap the make-up of the band edges.", "The remaining notes are on the crystal's structure and ground state.", "The ground state's two gaps alone don't show whether spin–orbit coupling has inverted the bands.", "r²SCAN+rVV10 puts Cu's and Ag's filled d levels too high, so such a compound's gap is typically 0.6 to 1.1 eV too narrow, and can close.", "With spin–orbit coupling a gap in r²SCAN+rVV10 is usually too narrow, unless the bands are inverted, so it needn't be nearer the real one than the gap without."], "values": {"filled_shells": {"Rb 4p": {"electrons_per_atom": 6.0, "centre_eV": -12.09, "lower_mark_eV": -12.4, "upper_mark_eV": -11.5}, "Cu 3d": {"electrons_per_atom": 9.8, "centre_eV": -2.71, "lower_mark_eV": -3.8, "upper_mark_eV": -1.5}, "Hf 5d": {"electrons_per_atom": 2.8, "centre_eV": null, "lower_mark_eV": null, "upper_mark_eV": -1.4}, "Te 5s": {"electrons_per_atom": 1.8, "centre_eV": -11.47, "lower_mark_eV": -12.4, "upper_mark_eV": -8.9}, "Te 5p": {"electrons_per_atom": 4.7, "centre_eV": -3.02, "lower_mark_eV": -4.9, "upper_mark_eV": -1.2}}, "shares_within_0.3_eV_of_the_valence_band_top_percent": {"Te 5p": 61, "Cu 3d": 22, "Hf 5d": 14, "the rest": 2}, "shares_within_0.3_eV_of_the_conduction_band_bottom_percent": {"Hf 5d": 75, "Te 5p": 12, "Cu 3d": 1, "Te 5s": 1, "the rest": 11}, "shares_of_the_highest_filled_state_percent": {"Te 5p": 65, "Cu 3d": 20, "Hf 5d": 13, "the rest": 1}, "shares_of_the_lowest_empty_state_percent": {"Hf 5d": 78, "Te 5p": 8, "Te 5s": 1, "Cu 3d": 1, "the rest": 12}}, "structure": {"cell": {"a": 9.467, "b": 4.141, "c": 10.343, "beta": 112.98}, "sites": [["Rb", "2e", 0.2651, 0.25, 0.2372], ["Cu", "2e", 0.4166, 0.25, 0.9005], ["Hf", "2e", 0.8051, 0.25, 0.333], ["Te", "2e", 0.3928, 0.25, 0.64], ["Te", "2e", 0.7206, 0.25, 0.0427], ["Te", "2e", 0.9679, 0.25, 0.6436]], "relaxed_in": "r²SCAN+rVV10", "starting_structure": "a calculated one, made by putting other elements into a structure from the Materials Project or the Crystallography Open Database and relaxing it with the learned potential PET-OMat"}, "ground_state": {"method": "r²SCAN+rVV10", "program": "our DFT code", "energy_above_hull_meV_per_atom": 0, "magnetic_order": "none"}, "notes_on_the_results": {"notes": ["Part of Hf 5d lies far down, among the s bands, which pull its lower mark down to −8.9 eV, and can pull its centre too, which comes out at −3.37 eV, so neither is given as a value.", "The highest energy at which Rb 4p holds most of the states is −11.77 eV, with no empty range between that and the next filled states."]}, "run_times": {"this_property": ["Our DFT code, r²SCAN+rVV10 single point with density of states (12 atoms, 84 k-points, 588-point k-mesh for the density of states): 1.9 min on 16 vCPUs (Intel Xeon)."]}}